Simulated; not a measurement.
{"formula": "BaIn2Sn6", "space_group": "Immm", "property": "Bader charges", "method": {"name": "r²SCAN, with Bader's analysis of the density", "program": "our DFT code", "known_error": "In our tests on over 100 crystals, our DFT code's and VASP's mean charges of an element differed by 0.01 e in the median, and by about 0.3 e at most, in perchlorates, where our DFT code's match a calculation with all the electrons."}, "notes": ["Sites are numbered by element in the order of the structure's list, and are given only where an element's atoms differ by 0.05 e or more.", "A Bader charge is not an oxidation state: in a salt it's usually smaller, and in an alloy it also counts how the atoms share the space.", "Our own script averages the atoms' charges, and gives any maximum of the density on a bond between two like atoms of a non-metal or metalloid to those atoms.", "Electrons between the atoms, as in an electride, count as an atom's unless the density has a maximum there.", "The values leave out spin–orbit coupling.", "The remaining notes are on the crystal's structure and ground state.", "r²SCAN puts grey tin, the reference for Sn, about 0.1 eV per atom too far below white tin, the metal (against the real difference in Mehl et al., arXiv:2010.07168). So a metal's formation energy can be about 0.1 eV too high for each Sn atom, as our fit to measured intermetallics also finds, with a wide scatter. That changes its energy above the hull only where elemental Sn is a competing phase."], "values": {"mean_charges_e": {"Ba": 1.28, "In": 0.13, "Sn": -0.26}, "charges_of_unlike_sites_e": {"Sn1": -0.46, "Sn2": -0.15}, "mean_basin_volumes_Å3": {"Ba": 31.3, "In": 28.1, "Sn": 33.7}}, "structure": {"cell": {"a": 4.8, "b": 7.871, "c": 15.32}, "sites": [["Ba", "2a", 0, 0, 0], ["In", "4j", 0.5, 0, 0.391], ["Sn", "4h", 0, 0.1826, 0.5], ["Sn", "8l", 0, 0.3077, 0.3007]], "relaxed_in": "r²SCAN", "starting_structure": "a calculated one from the Alexandria database"}, "ground_state": {"method": "r²SCAN", "program": "our DFT code", "energy_above_hull_meV_per_atom": 158, "magnetic_order": "none"}, "run_times": {"this_property": ["Our DFT code, r²SCAN single point with Bader charges (9 atoms, 320 k-points): 65 s on 4 vCPUs (Intel Xeon)."]}}